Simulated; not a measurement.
{"formula": "Y3HfN4", "space_group": "Cmmm", "property": "relaxed structure and formation energy", "method": {"name": "r²SCAN", "program": "dft", "known_error": "On compounds other than oxides and halides in our tests, it missed measured formation enthalpies by 0.06 eV per atom and volumes by 1.6% on average. Its competing phases and elements may have used any of our builds. Put on one zero, their energies agreed within 0.13 meV per atom in nine of ten, but about one magnetic run in fifty ended in another state."}, "notes": ["A learned potential took the relaxation's first steps, and DFT finished it. No distortion of lower symmetry was looked for, except any that an order of spins or orbitals brings, so the crystal may be unstable against one.", "The values with spin–orbit coupling rest on a further run, with no atom moved. All the others leave it out.", "The hull is built from a list of measured and predicted phases of these elements, in the same method. Most of those were relaxed by a learned potential and then loosely by DFT, which in a few left the potential's cell as it was.", "In our tests the cohesive energies of 22 transition metals missed by 0.4 eV per atom on average, and a compound carries its elements' errors in proportion.", "The states at the Fermi level are averaged over about 0.1 eV.", "A label such as Y1 counts that element's sites, in the structure's order.", "The formation energy is relative to hcp Y (ferromagnetic in r²SCAN, unlike the real metal; the moments lower that metal by about 40 meV per Y atom), hcp Hf and N₂ molecules.", "Our list of phases has no other structure of this formula, so none was compared."], "values": {"formation_energy_eV_per_atom": -1.97, "energy_above_hull_meV_per_atom": 10, "cohesive_energy_eV_per_atom": 6.7, "band_gap_eV": 0.0, "states_at_fermi_level_per_eV_per_atom": 0.14, "unenhanced_sommerfeld_coefficient_mJ_per_K2_per_mol_of_atoms": 0.34, "density_g_per_cm3": 7.6, "volume_Å3_per_atom": 13.69, "magnetic_order": "none", "formation_energy_with_spin_orbit_eV_per_atom": -1.969, "band_gap_with_spin_orbit_eV": 0.0, "states_at_fermi_level_with_spin_orbit_per_eV_per_atom": 0.14, "dimensions_of_bonding": 3, "is_polar": false, "nearest_neighbours_Å": {"Hf–N": 2.29, "Y–N": 2.39}, "neighbours": {"Y1": "6 N (4 at 2.48 and 2 at 2.49 Å), 10 Y at 3.38 Å and 2 Hf at 3.39 Å [YN₆ octahedron, angles 86 to 94°]", "Y2": "6 N (2 at 2.39 and 4 at 2.40 Å), 8 Y (6 at 3.38 and 2 at 3.39 Å) and 4 Hf at 3.38 Å [YN₆ octahedron, angles 86 to 94°]", "Hf": "6 N (2 at 2.29 and 4 at 2.31 Å), 2 Hf at 3.38 Å and 10 Y (8 at 3.38 and 2 at 3.39 Å) [HfN₆ octahedron, angles 86 to 94°]", "N1": "2 Hf at 2.31 Å and 4 Y (2 at 2.39 and 2 at 2.48 Å)", "N2": "1 Hf at 2.29 Å and 5 Y (4 at 2.40 and 1 at 2.49 Å)"}, "lowest_mixture_of_other_formulas": [{"formula": "Y5HfN6", "space_group": "C2/m", "share_of_atoms": 0.75, "formation_energy_eV_per_atom": -1.98, "structure_is_from": "Alexandria"}, {"formula": "YHfN2", "space_group": "R-3m", "share_of_atoms": 0.25, "formation_energy_eV_per_atom": -1.979, "structure_is_from": "Alexandria"}], "energy_above_that_mixture_meV_per_atom": 10}, "structure": {"cell": {"a": 6.789, "b": 9.559, "c": 3.375}, "sites": [["Y", "2a", 0, 0, 0], ["Y", "4f", 0.25, 0.25, 0.5], ["Hf", "2b", 0.5, 0, 0], ["N", "4h", 0.2673, 0, 0.5], ["N", "4i", 0, 0.2606, 0]], "relaxed_in": "r²SCAN", "before_relaxation": {"source": "a calculated one from the Alexandria database", "space_group": "Cmmm", "cell": {"a": 6.82, "b": 9.6, "c": 3.39}, "sites": [["Y", "2a", 0, 0, 0], ["Y", "4f", 0.25, 0.25, 0.5], ["Hf", "2b", 0.5, 0, 0], ["N", "4h", 0.2681, 0, 0.5], ["N", "4i", 0, 0.261, 0]]}}, "notes_on_the_results": {"notes": ["Through its 6 N, Y1 shares edges with 10 Y and 2 Hf, and corners with 6 Hf. Through its 6 N, Y2 shares edges with 8 Y and 4 Hf, and corners with 6 Y (Y–N–Y 174 to 175°). Through its 6 N, Hf shares edges with 10 Y and 2 Hf, and corners with 6 Y.", "The relaxed crystal is itself among the listed phases, one from Alexandria.", "No lower state came from starting with parallel spins."]}, "run_times": {"relaxation_and_ground_state": ["The learned potential PET-MAD, first guess at the structure, which DFT may not use (8 atoms): 12 s on 4 vCPUs (Intel Xeon).", "r²SCAN single point, 5 runs (8 atoms): from 7 s (324 k-points, light settings) to 19 s (864 k-points) on 4 vCPUs, summing to 53 s.", "r²SCAN relaxation, 2 runs (8 atoms): 8 s (336 k-points, 6 steps) and 10 s (864 k-points, 4 steps) on 16 vCPUs (AMD EPYC).", "r²SCAN single point with band energies (8 atoms, 384 k-points, bands at 336 k-points): 9 s on 16 vCPUs (AMD EPYC).", "r²SCAN single point with density of states (8 atoms, 225 k-points, 1,800-point k-mesh for the density of states): 5 s on 16 vCPUs (AMD EPYC).", "r²SCAN+SOC single point with density of states (8 atoms, 225 k-points, 1,800-point k-mesh for the density of states): 18 s on 16 vCPUs (AMD EPYC).", "Together these used 18 vCPU-minutes."]}}